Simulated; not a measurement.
{"material": "amorphous SiO₂/largely crystalline HfO₂ with an oxide layer of 75% La and 25% Al", "family": "dipole layers between amorphous silica and largely crystalline hafnia", "design": {"dopant": "La", "codopant": "Al", "share": 25}, "added_cations_1e14_per_cm2": {"Al": 1.81, "La": 5.44}, "method": "Learned potentials made this structure. NEP89 quenched the two films, and PET-MAD relaxed them, and then, with every mass set to 25 u, melted the middle of the stack at 5000 K, held it at 3200 K for 4.5 ps, cooled it to 1400 K in 9 ps and then to 100 K, and relaxed it. r²SCAN at 500 eV (PAW, Γ point, dipole correction) then relaxed it for up to 12 steps, towards 0.12 eV/Å. Atoms tagged 0 stayed where the potentials put them, and those tagged 2 moved as one body. The undoped stacks' and crystalline oxides' values were calculated beforehand in the DFT code, with the same PAW files. A threshold shift is the vacuum step of a blank, which is the same stack with a layer of HfO₂, less this stack's.", "check_against_measurements": "This method missed its check: for six elements, differences between mean shifts were 0.32 V off, where 0.25 was allowed and predicting no change gives 0.44. That supports a large change's direction, and not its size. The other quantities are unchecked. Measured with Al alone, in other stacks: +40 mV for each 10¹⁴/cm² (Suarez-Segovia et al., IEEE Electron Device Letters), and +0.12 V for 0.56 nm of its oxide (Zheng et al., IEEE Transactions on Electron Devices, 2022).", "limits": "There is no silicon channel, gate metal or fixed charge, and the layer was put at the interface by hand. The potentials have no explicit long-range electrostatics. PET-MAD's energies favour large dipoles more than r²SCAN's do, so it probably exaggerates differences between layers. The slab's free faces can set its gap. The melt's height is fixed by an assumed volume for each oxide, which the added thickness mostly repeats.", "note": "This is one small glass. Its step scatters from glass to glass by 0.6 to 1.2 V, depending on the layer, so only the mean of many is a prediction. A state's shares are as the DFT code divides it among the atoms, and another division would give other shares.", "zero_of_the_shifts": "The blank only adds HfO₂ to HfO₂, which should shift nothing, yet its vacuum step lies 0.26 ± 0.05 V from that of the stack with no layer, for an unknown cause. So the zero of these shifts is unsure by about that much, and those from the blank were mostly more negative than the measured ones.", "threshold_shift_of_all_cells_V": {"mean": -0.486, "standard_error": 0.073, "cells": 128, "mean_from_the_stack_with_no_layer": -0.221}, "r2SCAN": {"vacuum_step_hafnia_less_silica_eV": -0.781, "slab_gap_eV": 4.226, "highest_filled_state_shares": {"Si": 0.02, "O": 0.94, "Hf": 0.02, "La": 0.02, "Al": 0.0}, "lowest_empty_state_shares": {"Si": 0.02, "O": 0.19, "Hf": 0.03, "La": 0.76, "Al": 0.0}, "threshold_shift_V": -1.051, "largest_force_left_eV_per_angstrom": 0.527, "dopants": {"Al": {"effective_coordination_number": 3.96, "oxygen_bond_angstrom": 1.765, "share_of_its_oxygens_on_Si": 0.75, "share_of_its_oxygens_on_Hf": 0.25}, "La": {"effective_coordination_number": 4.8, "oxygen_bond_angstrom": 2.402, "share_of_its_oxygens_on_Si": 0.67, "share_of_its_oxygens_on_Hf": 0.38}}, "Si_O_Si_bridges": 39, "oxygens_on_one_Si": 18, "O_O_bonds": 0}, "structure_from_the_learned_potentials": {"cell_angstrom": [10.5, 10.5, 29.0], "elements": "Si O O O O Si O Si O O O O O O O O Si O O O O Si Si O Si Si Si Si O O O O O O O O O Si O O O Si Si O O O Si O Si Si Si Si O O Si O O O O O O O Si Si O O Si Si O Si O O Hf O O O Hf O O Hf O Hf Hf Hf O O O Hf Hf Hf O O O O O O O O O O O Hf O Hf Hf O O O Hf Hf O Hf O Hf O O O O O Hf Hf O O O O O Hf O O O O Hf Hf O Hf O O O O O O O Hf Hf La O O La Al O Al O La O O O La O O La La O O O", "tags": "11111001100110100000000001110111011111111100100110011011011010110000000121211111112121121212121212212222112111111121222221222111221221112222122211111111111111111111", "positions_angstrom": [[2.041, 9.434, 11.238], [5.356, 3.287, 9.705], [6.688, 5.9, 13.822], [1.87, 7.822, 10.896], [4.178, 0.47, 10.053], [8.188, 0.898, 6.699], [1.486, 5.811, 5.05], [7.646, 0.609, 12.59], [7.718, 6.959, 11.618], [5.612, 6.841, 7.047], [10.018, 4.666, 8.309], [8.074, 3.15, 9.778], [0.711, 5.648, 12.047], [2.063, 1.444, 7.67], [8.787, 8.972, 10.281], [3.98, 1.221, 5.721], [5.26, 0.381, 6.292], [0.76, 6.857, 7.365], [5.217, 0.581, 7.893], [10.128, 4.132, 5.803], [8.543, 2.496, 7.026], [6.962, 6.324, 7.845], [1.515, 7.2, 5.959], [6.756, 0.891, 5.887], [4.861, 9.972, 9.001], [1.905, 6.22, 11.089], [9.331, 2.302, 10.42], [0.48, 8.738, 13.52], [9.312, 0.175, 5.725], [6.189, 0.808, 11.999], [6.664, 4.531, 11.572], [0.627, 3.571, 13.668], [3.102, 7.544, 6.173], [9.835, 7.894, 12.681], [8.766, 1.296, 11.566], [0.969, 9.834, 12.407], [6.252, 9.376, 9.623], [10.356, 4.299, 12.471], [1.624, 10.346, 9.896], [10.281, 1.59, 9.249], [6.656, 5.456, 9.164], [0.3, 4.145, 16.669], [1.259, 4.335, 5.764], [4.125, 8.691, 8.308], [1.702, 5.541, 9.598], [7.865, 5.227, 6.98], [2.407, 1.551, 6.04], [6.724, 2.591, 16.378], [7.48, 5.598, 12.495], [0.943, 5.465, 8.187], [9.067, 4.085, 7.058], [7.748, 9.146, 9.033], [1.531, 7.667, 14.115], [0.387, 9.993, 7.589], [8.556, 8.333, 11.787], [8.888, 4.838, 12.837], [1.448, 0.438, 5.344], [10.368, 3.339, 11.134], [1.627, 3.176, 16.493], [7.754, 7.709, 8.278], [0.737, 4.723, 18.187], [8.077, 10.421, 8.044], [6.723, 4.068, 10.024], [3.8, 2.0, 14.115], [0.643, 8.482, 5.407], [5.111, 9.277, 5.968], [0.287, 9.986, 5.966], [4.492, 8.036, 6.851], [2.027, 2.975, 5.306], [0.948, 0.635, 8.59], [1.867, 4.512, 7.267], [2.394, 1.352, 14.52], [8.405, 9.793, 22.411], [0.409, 5.5, 15.793], [4.524, 9.786, 23.898], [5.954, 2.587, 19.435], [9.947, 1.026, 19.744], [5.911, 9.983, 19.694], [8.43, 1.031, 18.303], [2.138, 6.313, 18.723], [5.892, 6.265, 20.025], [4.807, 8.037, 19.788], [0.57, 1.032, 23.508], [2.091, 9.796, 18.428], [7.29, 1.044, 22.128], [8.664, 6.394, 20.245], [0.723, 6.29, 20.147], [5.822, 1.039, 23.522], [7.374, 6.34, 18.498], [3.162, 6.277, 22.417], [3.411, 9.755, 20.232], [1.715, 9.779, 23.936], [8.632, 4.653, 18.445], [4.524, 6.281, 23.899], [6.135, 4.696, 18.074], [1.717, 6.277, 23.936], [0.708, 2.791, 19.892], [6.97, 6.293, 23.95], [1.719, 2.778, 23.935], [2.404, 9.651, 16.493], [4.574, 4.537, 21.934], [0.572, 8.03, 23.513], [4.57, 1.034, 21.936], [0.571, 4.53, 23.512], [2.141, 2.699, 18.466], [3.465, 2.809, 20.271], [4.527, 2.789, 23.891], [9.557, 3.133, 16.594], [7.592, 2.945, 18.129], [10.042, 8.061, 19.823], [3.798, 1.937, 12.412], [4.667, 1.069, 19.877], [3.404, 1.07, 18.315], [9.996, 4.532, 19.892], [9.817, 1.044, 21.924], [6.118, 8.003, 18.182], [9.822, 8.038, 21.929], [4.574, 8.029, 21.939], [9.774, 9.793, 23.882], [5.821, 4.539, 23.524], [8.408, 6.293, 22.417], [3.317, 4.555, 18.36], [7.292, 8.041, 22.132], [6.97, 2.791, 23.944], [6.967, 9.791, 23.941], [0.645, 9.778, 19.948], [4.837, 4.5, 19.711], [6.639, 10.212, 16.534], [2.043, 1.03, 22.12], [9.776, 6.288, 23.89], [8.638, 9.766, 20.235], [8.406, 2.794, 22.413], [3.16, 9.78, 22.419], [0.852, 7.884, 18.125], [7.375, 9.713, 18.339], [3.429, 7.959, 18.293], [9.819, 4.541, 21.928], [2.048, 8.028, 22.127], [7.292, 4.546, 22.133], [2.044, 4.529, 22.122], [8.7, 2.797, 20.238], [9.778, 2.789, 23.884], [5.823, 8.037, 23.526], [3.16, 2.781, 22.414], [5.839, 4.91, 15.608], [3.188, 5.429, 11.679], [0.828, 0.988, 18.104], [4.202, 8.739, 15.852], [4.543, 0.428, 11.761], [10.256, 9.494, 14.776], [6.587, 1.11, 15.409], [3.467, 9.571, 12.0], [3.427, 3.303, 10.557], [4.97, 0.984, 14.673], [7.818, 1.162, 14.113], [3.422, 6.312, 20.284], [2.378, 5.4, 14.274], [4.029, 6.494, 15.529], [4.043, 3.563, 14.507], [9.692, 7.474, 16.04], [0.349, 1.386, 15.157], [7.864, 9.494, 12.655], [7.738, 6.372, 16.496], [8.738, 8.158, 18.196]]}, "structure_after_r2SCAN": {"cell_angstrom": [10.5, 10.5, 29.0], "elements": "Si O O O O Si O Si O O O O O O O O Si O O O O Si Si O Si Si Si Si O O O O O O O O O Si O O O Si Si O O O Si O Si Si Si Si O O Si O O O O O O O Si Si O O Si Si O Si O O Hf O O O Hf O O Hf O Hf Hf Hf O O O Hf Hf Hf O O O O O O O O O O O Hf O Hf Hf O O O Hf Hf O Hf O Hf O O O O O Hf Hf O O O O O Hf O O O O Hf Hf O Hf O O O O O O O Hf Hf La O O La Al O Al O La O O O La O O La La O O O", "tags": "11111001100110100000000001110111011111111100100110011011011010110000000121211111112121121212121212212222112111111121222221222111221221112222122211111111111111111111", "positions_angstrom": [[1.794, 9.614, 11.301], [5.27, 3.291, 9.544], [6.678, 6.061, 13.751], [1.658, 8.031, 10.877], [4.044, 0.266, 10.074], [8.188, 0.898, 6.699], [1.486, 5.811, 5.05], [7.408, 0.773, 12.469], [7.388, 7.098, 11.489], [5.612, 6.841, 7.047], [10.018, 4.666, 8.309], [7.984, 3.197, 9.749], [0.435, 5.801, 11.872], [2.063, 1.444, 7.67], [8.736, 9.014, 10.289], [3.98, 1.221, 5.721], [5.26, 0.381, 6.292], [0.76, 6.857, 7.365], [5.217, 0.581, 7.893], [10.128, 4.132, 5.803], [8.543, 2.496, 7.026], [6.962, 6.324, 7.845], [1.515, 7.2, 5.959], [6.756, 0.891, 5.887], [4.861, 9.972, 9.001], [1.696, 6.447, 11.067], [9.253, 2.299, 10.323], [0.043, 9.042, 13.459], [9.312, 0.175, 5.725], [5.955, 0.999, 11.869], [6.253, 4.626, 11.461], [0.218, 3.804, 13.565], [3.102, 7.544, 6.173], [9.439, 7.975, 12.797], [8.592, 1.325, 11.448], [0.518, 10.005, 12.243], [6.253, 9.383, 9.613], [10.105, 4.401, 12.234], [1.558, 10.454, 9.921], [10.197, 1.576, 9.17], [6.623, 5.48, 9.155], [-0.392, 4.68, 16.438], [1.259, 4.335, 5.764], [4.125, 8.691, 8.308], [1.71, 5.661, 9.6], [7.865, 5.227, 6.98], [2.407, 1.551, 6.04], [6.194, 3.025, 16.124], [7.202, 5.692, 12.316], [0.943, 5.465, 8.187], [9.067, 4.085, 7.058], [7.733, 9.154, 9.008], [1.264, 8.131, 13.999], [0.387, 9.993, 7.589], [8.264, 8.438, 11.74], [8.584, 4.864, 12.341], [1.448, 0.438, 5.344], [10.293, 3.353, 11.0], [1.035, 3.834, 16.193], [7.754, 7.709, 8.278], [0.148, 5.314, 17.902], [8.077, 10.421, 8.044], [6.608, 4.055, 9.932], [3.402, 2.27, 13.916], [0.643, 8.482, 5.407], [5.111, 9.277, 5.968], [0.287, 9.986, 5.966], [4.492, 8.036, 6.851], [2.027, 2.975, 5.306], [0.948, 0.635, 8.59], [1.867, 4.512, 7.267], [2.02, 1.597, 14.314], [7.787, 10.406, 22.128], [-0.489, 5.989, 15.491], [3.906, 10.399, 23.614], [5.345, 3.171, 19.208], [9.359, 1.642, 19.475], [5.297, 10.633, 19.356], [7.832, 1.6, 18.112], [1.532, 6.933, 18.461], [5.243, 6.804, 19.782], [4.173, 8.661, 19.507], [-0.048, 1.644, 23.225], [1.486, 10.35, 18.196], [6.672, 1.657, 21.844], [8.042, 6.971, 19.995], [0.101, 6.865, 19.879], [5.203, 1.652, 23.238], [6.696, 6.892, 18.333], [2.544, 6.89, 22.134], [2.8, 10.349, 19.957], [1.097, 10.392, 23.652], [8.054, 5.304, 18.091], [3.906, 6.894, 23.615], [5.546, 5.188, 17.836], [1.098, 6.889, 23.652], [0.093, 3.406, 19.634], [6.351, 6.906, 23.666], [1.101, 3.391, 23.651], [1.571, 10.316, 16.221], [3.956, 5.149, 21.65], [-0.046, 8.642, 23.229], [3.952, 1.647, 21.653], [-0.047, 5.142, 23.228], [1.542, 3.332, 18.232], [2.826, 3.425, 19.993], [3.909, 3.401, 23.607], [8.968, 3.554, 16.52], [7.059, 3.512, 17.874], [9.443, 8.644, 19.525], [3.505, 2.118, 12.234], [4.062, 1.668, 19.588], [2.795, 1.702, 18.031], [9.378, 5.163, 19.598], [9.199, 1.656, 21.641], [5.589, 8.592, 18.086], [9.203, 8.651, 21.645], [3.956, 8.642, 21.656], [9.156, 10.406, 23.599], [5.203, 5.152, 23.24], [7.789, 6.905, 22.134], [2.732, 5.154, 18.069], [6.674, 8.654, 21.848], [6.352, 3.403, 23.66], [6.349, 10.403, 23.657], [0.029, 10.422, 19.685], [4.222, 5.046, 19.445], [6.464, 10.603, 16.214], [1.425, 1.642, 21.837], [9.157, 6.9, 23.607], [8.042, 10.303, 19.948], [7.787, 3.406, 22.129], [2.542, 10.393, 22.135], [0.343, 8.543, 18.0], [6.862, 10.218, 18.102], [2.856, 8.57, 17.964], [9.201, 5.154, 21.644], [1.43, 8.641, 21.844], [6.674, 5.159, 21.849], [1.426, 5.142, 21.838], [8.079, 3.445, 19.935], [9.16, 3.402, 23.601], [5.205, 8.649, 23.242], [2.542, 3.394, 22.13], [5.241, 5.33, 15.403], [2.98, 5.88, 11.85], [0.239, 1.615, 17.825], [3.108, 9.23, 15.108], [4.297, 0.593, 11.737], [9.762, 9.831, 14.612], [6.242, 1.51, 15.184], [3.108, 9.852, 12.273], [3.595, 3.884, 10.806], [4.612, 1.308, 14.465], [7.535, 1.44, 13.938], [2.789, 6.95, 20.008], [1.747, 5.636, 14.295], [3.452, 6.882, 15.204], [3.559, 3.867, 14.192], [8.408, 7.796, 15.363], [-0.003, 1.628, 15.261], [7.536, 9.622, 12.569], [6.668, 6.968, 16.268], [8.171, 8.595, 17.86]]}, "run_times": ["melt and quench of 2 cells with the learned potential PET-MAD, 64 runs (164 atoms): 2,437 to 4,564 s each on 4 vCPUs (AMD EPYC, Intel Xeon).", "r²SCAN relaxation, 128 runs (164 atoms): 139 to 1,220 s each on 16 vCPUs (AMD EPYC, Intel Xeon).", "HSE06 single point, 4 runs (164 atoms): 522 to 1,167 s each on 16 vCPUs (AMD EPYC, Intel Xeon)."]}